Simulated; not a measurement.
{"formula": "Au2Sb", "space_group": "Cmcm", "property": "orbital make-up of the electronic states", "method": {"name": "r²SCAN, with Löwdin's projections of the states", "program": "our DFT code", "known_error": "In our tests on 61 crystals, our DFT code and VASP agreed within 0.05 eV on a centre and 1 point on a share nine times in ten, but another choice of orbitals often changes a share by 10 to 60% of itself, and typically moves a centre by 0.1 eV, or by 0.3 for an early metal's d and 0.7 for a metal's p."}, "notes": ["Our DFT code projects the states on free atoms' orbitals, made orthogonal by Löwdin's method, and our own script averages over energy, so counts and shares are approximate.", "A shell's centre is the mean energy of the middle 80% of its filled states, over all its element's atoms, and its marks are the means around their 10% and 90% points. Its count includes its share of the bonds, so a formally empty shell has one too.", "Energies are from the Fermi level, and states are counted down to −12 eV, or −17 for Sb 5s and Sb 5p. A shell may have gaps between its marks, so its centre is a mean and needn't be a level. Weight in a distant band can pull a mark far out, and the centre too.", "Densities of states are of both spins, and are converged to about 5%, except beside narrow peaks and in dips. Those at the Fermi level are averaged over about 0.1 eV, so beside a steep edge they take in its tail.", "The rest of the states lies in shells that aren't named, such as most elements' outer s, or in no orbital, as between the atoms. Most metals' empty p shells aren't projected on, so their neighbours' counts and shares take in part of that weight.", "These states are calculated without spin–orbit coupling, which would split Au 5d and Sb 5p."], "structure": {"cell": {"a": 4.039, "b": 11.746, "c": 5.569}, "sites": [["Au", "4c", 0, -0.0044, 0.25], ["Au", "4c", 0, 0.66, 0.25], ["Sb", "4c", 0, 0.334, 0.25]], "relaxed_in": "r²SCAN", "starting_structure": "a calculated one from the Alexandria database"}, "values": {"filled_shells": {"Au 5d": {"electrons_per_atom": 9.7, "centre_eV": -4.59, "lower_mark_eV": -6.0, "upper_mark_eV": -3.1}, "Sb 5s": {"electrons_per_atom": 1.8, "centre_eV": -9.37, "lower_mark_eV": -11.2, "upper_mark_eV": -2.5}, "Sb 5p": {"electrons_per_atom": 3.4, "centre_eV": -3.67, "lower_mark_eV": -6.6, "upper_mark_eV": -0.6}}, "states_at_the_fermi_level_per_eV_per_atom": 0.39, "mean_states_per_eV_per_atom_in_ranges_from_the_fermi_level": {"−1.5 to 0 eV": 0.41, "−0.3 to 0 eV": 0.37, "0 to 0.3 eV": 0.41, "0 to 1.5 eV": 0.4}, "shares_at_the_fermi_level_percent": {"Sb 5p": 52, "Au 5d": 21, "Sb 5s": 3, "the rest": 24}, "states_at_the_fermi_level_per_eV_per_atom_of_its_element": {"Au 5d": 0.12, "Sb 5s": 0.038, "Sb 5p": 0.6}}, "ground_state": {"method": "r²SCAN", "program": "our DFT code", "energy_above_hull_meV_per_atom": 46, "magnetic_order": "none"}, "notes_on_the_results": {"notes": ["Within 1.5 eV of the Fermi level the density of states, per eV and atom and averaged over about 0.1 eV, is highest (0.45) at −1.00 eV. Within 1.5 eV of the Fermi level it is lowest (0.36) at +0.90 eV.", "The remaining notes are on the crystal's structure and ground state.", "Another structure of this formula, one from Alexandria in space group Pnma, lies 6 meV per atom below the crystal."]}, "run_times": {"this_property": ["Our DFT code, r²SCAN single point with density of states (6 atoms, 567 k-points, 3,468-point k-mesh for the density of states): 39 s on 16 vCPUs (Intel Xeon)."]}}